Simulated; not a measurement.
{"pair": "Ni–Ru", "atomic_numbers": [28, 44], "series": ["Short-range repulsion between Ni and another atom", "Short-range repulsion between Ru and another atom"], "about": "The energy of two neutral atoms as they're pushed together, over that of the separate atoms in the same method. It sets how an ion scatters and slows in plasma etching, sputtering and implantation. Each value is that of the lowest electronic state found with the nuclei at rest. A real collision can be too fast to stay in that state, and can eject electrons, and in a solid the neighbours change the last few eV.", "method": "All-electron calculations in PySCF, spin-unrestricted, with scalar relativity (spin-free X2C), Gaussian nuclei, density fitting and no spin–orbit coupling. The basis is Dyall's uncontracted all-electron triple-zeta one, to which we added even-tempered diffuse functions, and d and f functions in its gaps. It has no counterpoise correction. Of the functionals, r²SCAN is the main one, and only ωB97M-V has a term for dispersion.", "search": "At each distance r²SCAN searched the spins and the numbers of filled σ, π, δ and φ orbitals, in the like double-zeta basis, with real orbitals and the symmetry C2v. It moved one electron at a time, tried the neighbouring distances' configurations and orbitals, and tried opposite spins on the two atoms. The other methods ranked up to twelve of its configurations within 2 eV of its lowest, in that basis. Its own lowest few and each of theirs were then run in the triple-zeta basis, where each method gives its lowest. They all start from r²SCAN's orbitals, so they can miss a state that it puts higher or lacks, as where Hartree–Fock would part the two spins further, or slide into another of the same symmetry. No solution's stability was tested, so one may be a saddle point, and too high. For each free atom, up to eight within 2 eV were run in every method. A d-block atom was also run from every high-spin filling of its s and d orbitals, and of their hybrids. Under about 100 eV, Hartree–Fock then made a like search of its own for the pair, and gives the lower of its two results. MP2 and CCSD(T) weren't run on that search's states.", "correlated_methods": "CCSD(T) is unrestricted MP2 in the triple-zeta basis, plus the difference between CCSD(T) and MP2 in the double-zeta one, without its highest empty orbitals. For the pair it's the lowest over the configurations that are lowest in r²SCAN, ωB97M-V or MP2. A run with an amplitude over 0.6 has broken down, and isn't counted, for the pair or for an atom. CCSD(T) also needs the same Hartree–Fock determinant in both bases. So under 100 eV it isn't given where a jump in the difference between their MP2 correlation energies suggests otherwise, as at about 0.2% of points. MP2 and CCSD(T) correlate the outer 34 of the 72 electrons, and are given only at distances where a gap still lies between those and the rest. In MP2 tests of four heavy pairs that freeze shallow shells, that raised the repulsion by up to 4% at 20 to 110 eV, and by up to 16% at a few eV.", "formulas": "ZBL, Kr–C and Molière aren't calculations of this pair. They're the general screened Coulomb formulas that simulators of sputtering and implantation use, with the last two on Firsov's screening length, as in SDTrimSP's manual (Mutzke et al., report IPP 2019-02).", "numerical_checks": "A sample of 89 pairs was searched again, about twice as widely. Atoms with open d shells are the hardest to search, and there is one such atom in 39 of those pairs, and two in 14. Of the sample's 1845 distances, the second search was over 0.05 eV lower at 5 (at worst by 0.08 eV, for Mg–La at 2.2 Å, or 4% of its energy of 2.11 eV), and the first at 4 (at worst by 0.12 eV, for Br–Zr at 2 Å, or 7.1% of its energy of -1.67 eV). At 24 test geometries of 12 pairs, a much finer grid, exact integrals on the same density, and dropping fewer nearly dependent functions each moved r²SCAN's repulsion by at most 0.004 eV, and at most 0.7%.", "lab_check": "This sort of pair hasn't been checked against measurements, which we have only for pairs of noble gases. Pairs of noble gases missed our check against 26 curves of 14 pairs, which were fitted to the scattering of fast beams between 1954 and 1974, and mostly come from one review (Leonas, Sov. Phys. Usp. 15, 266 (1973)). At the middles of those curves, from 0.4 to 78 eV, r²SCAN's closest approach is off by a mean 5.4% (the mark was 5%, the signed mean is +3.7% and the worst 13%), CCSD(T)'s by 5.4% and the ZBL formula's by 9.7%. In its changes between pairs, of a mean 0.61 Å, r²SCAN is off by 21% (the mark was a third), with the right sign in 219 of the 222 over 0.1 Å.", "doubts": ["Some of these results are doubtful; see the notes after them."], "free_atoms_in_r²SCAN": {"Ni": {"spin": 2, "highest_filled_level_eV": -5.01}, "Ru": {"spin": 4, "highest_filled_level_eV": -4.29}}, "energies_eV": [{"distance_Å": 0.3, "r²SCAN": 7886.1, "LDA": 7866.7, "PBE0": 7881.4, "ωB97M-V": 7885.7, "Hartree–Fock": 7892.8, "MP2": 7890.8, "CCSD(T)": 7890.4, "ZBL": 8012.9, "Kr–C": 7826.8, "Molière": 8183.0}, {"distance_Å": 0.35, "r²SCAN": 5297.6, "LDA": 5282.2, "PBE0": 5294.6, "ωB97M-V": 5297.9, "Hartree–Fock": 5304.8, "MP2": 5301.5, "CCSD(T)": 5301.5, "ZBL": 5400.8, "Kr–C": 5288.3, "Molière": 5766.0}, {"distance_Å": 0.4, "r²SCAN": 3670.8, "LDA": 3657.7, "PBE0": 3667.9, "ωB97M-V": 3670.7, "Hartree–Fock": 3675.4, "MP2": 3674.2, "CCSD(T)": 3673.4, "ZBL": 3765.6, "Kr–C": 3686.9, "Molière": 4193.3}, {"distance_Å": 0.45, "r²SCAN": 2618.8, "LDA": 2607.8, "PBE0": 2616.5, "ωB97M-V": 2619.0, "Hartree–Fock": 2622.8, "MP2": 2622.0, "CCSD(T)": 2621.1, "ZBL": 2697.8, "Kr–C": 2636.0, "Molière": 3119.3}, {"distance_Å": 0.5, "r²SCAN": 1922.4, "LDA": 1913.2, "PBE0": 1920.9, "ωB97M-V": 1923.0, "Hartree–Fock": 1927.4, "MP2": 1925.5, "CCSD(T)": 1925.1, "ZBL": 1976.2, "Kr–C": 1924.5, "Molière": 2359.4}, {"distance_Å": 0.6, "r²SCAN": 1021.9, "LDA": 1015.4, "PBE0": 1020.8, "ωB97M-V": 1022.3, "Hartree–Fock": 1025.0, "MP2": 1022.7, "CCSD(T)": 1022.4, "ZBL": 1117.0, "Kr–C": 1079.0, "Molière": 1398.4}, {"distance_Å": 0.7, "r²SCAN": 550.4, "LDA": 545.7, "PBE0": 549.8, "ωB97M-V": 550.8, "Hartree–Fock": 553.0, "MP2": 550.6, "CCSD(T)": 550.4, "ZBL": 665.3, "Kr–C": 637.4, "Molière": 856.0}, {"distance_Å": 0.8, "r²SCAN": 311.9, "LDA": 308.2, "PBE0": 311.6, "ωB97M-V": 312.4, "Hartree–Fock": 314.9, "MP2": 311.9, "CCSD(T)": 311.9, "ZBL": 412.0, "Kr–C": 391.5, "Molière": 535.7}, {"distance_Å": 0.9, "r²SCAN": 183.8, "LDA": 180.6, "PBE0": 183.7, "ωB97M-V": 184.3, "Hartree–Fock": 187.6, "MP2": 183.5, "CCSD(T)": 184.0, "ZBL": 262.9, "Kr–C": 247.6, "Molière": 340.8}, {"distance_Å": 1.0, "r²SCAN": 110.3, "LDA": 107.2, "PBE0": 110.5, "ωB97M-V": 110.9, "Hartree–Fock": 115.3, "MP2": 109.5, "CCSD(T)": 110.7, "ZBL": 172.0, "Kr–C": 160.0, "Molière": 219.5}, {"distance_Å": 1.1, "r²SCAN": 66.19, "LDA": 63.16, "PBE0": 66.56, "ωB97M-V": 66.91, "Hartree–Fock": 72.54, "MP2": 64.77, "CCSD(T)": 66.76, "ZBL": 115.0, "Kr–C": 105.2, "Molière": 142.9}, {"distance_Å": 1.2, "r²SCAN": 39.28, "LDA": 36.24, "PBE0": 39.81, "ωB97M-V": 40.08, "Hartree–Fock": 46.79, "MP2": 37.24, "CCSD(T)": 39.84, "ZBL": 78.32, "Kr–C": 70.06, "Molière": 93.76}, {"distance_Å": 1.3, "r²SCAN": 22.83, "LDA": 19.83, "PBE0": 23.45, "ωB97M-V": 23.68, "Hartree–Fock": 31.11, "MP2": 20.58, "CCSD(T)": 23.31, "ZBL": 54.27, "Kr–C": 47.14, "Molière": 61.96}, {"distance_Å": 1.4, "r²SCAN": 12.82, "LDA": 9.879, "PBE0": 13.5, "ωB97M-V": 13.71, "Hartree–Fock": 21.57, "MP2": 10.31, "CCSD(T)": 13.23, "ZBL": 38.2, "Kr–C": 31.97, "Molière": 41.19}, {"distance_Å": 1.5, "r²SCAN": 6.769, "LDA": 3.903, "PBE0": 7.508, "ωB97M-V": 7.689, "Hartree–Fock": 15.15, "MP2": 4.052, "CCSD(T)": 7.178, "ZBL": 27.27, "Kr–C": 21.82, "Molière": 27.52}, {"distance_Å": 1.6, "r²SCAN": 2.808, "LDA": 0.355, "PBE0": 3.761, "ωB97M-V": 4.082, "Hartree–Fock": 10.51, "CCSD(T)": 3.493, "ZBL": 19.73, "Kr–C": 14.98, "Molière": 18.47}, {"distance_Å": 1.8, "r²SCAN": -1.225, "LDA": -3.379, "PBE0": -0.322, "ωB97M-V": -0.024, "Hartree–Fock": 5.109, "MP2": -3.905, "CCSD(T)": -0.673, "ZBL": 10.7, "Kr–C": 7.151, "Molière": 8.414}, {"distance_Å": 2.0, "r²SCAN": -2.427, "LDA": -4.431, "PBE0": -1.553, "ωB97M-V": -1.268, "Hartree–Fock": 2.427, "MP2": -2.84, "CCSD(T)": -2.106, "ZBL": 6.031, "Kr–C": 3.461, "Molière": 3.881}], "closest_approach": {"about": "The turning point of a head-on collision with that energy in the centre-of-mass frame, by interpolating each method's energies.", "values": [{"energy_eV": 1, "distance_Å": {"r²SCAN": 1.665, "LDA": 1.578, "PBE0": 1.708, "ωB97M-V": 1.725, "MP2": 1.602, "CCSD(T)": 1.695, "ZBL": 2.698, "Kr–C": 2.349, "Molière": 2.357}, "formulas'_errors_in_%_of_r²SCAN's_distance": {"ZBL": 62.0, "Kr–C": 41.0, "Molière": 41.5}, "of_the_methods_but_Hartree–Fock": {"spread_in_%_of_r²SCAN's_distance": 8.8, "against_ZBL": "all stop the atoms closer together"}}, {"energy_eV": 3, "distance_Å": {"r²SCAN": 1.594, "LDA": 1.521, "PBE0": 1.626, "ωB97M-V": 1.637, "Hartree–Fock": 1.944, "MP2": 1.53, "CCSD(T)": 1.617, "ZBL": 2.26, "Kr–C": 2.04, "Molière": 2.067}, "formulas'_errors_in_%_of_r²SCAN's_distance": {"ZBL": 41.8, "Kr–C": 28.0, "Molière": 29.7}, "of_the_methods_but_Hartree–Fock": {"spread_in_%_of_r²SCAN's_distance": 7.3, "against_ZBL": "all stop the atoms closer together"}}, {"energy_eV": 10, "distance_Å": {"r²SCAN": 1.441, "LDA": 1.398, "PBE0": 1.452, "ωB97M-V": 1.455, "Hartree–Fock": 1.614, "MP2": 1.404, "CCSD(T)": 1.447, "ZBL": 1.823, "Kr–C": 1.709, "Molière": 1.756}, "formulas'_errors_in_%_of_r²SCAN's_distance": {"ZBL": 26.5, "Kr–C": 18.6, "Molière": 21.8}, "of_the_methods_but_Hartree–Fock": {"spread_in_%_of_r²SCAN's_distance": 4.0, "against_ZBL": "all stop the atoms closer together"}}, {"energy_eV": 30, "distance_Å": {"r²SCAN": 1.25, "LDA": 1.232, "PBE0": 1.254, "ωB97M-V": 1.255, "Hartree–Fock": 1.309, "MP2": 1.238, "CCSD(T)": 1.253, "ZBL": 1.471, "Kr–C": 1.417, "Molière": 1.478}, "formulas'_errors_in_%_of_r²SCAN's_distance": {"ZBL": 17.7, "Kr–C": 13.3, "Molière": 18.3}, "of_the_methods_but_Hartree–Fock": {"spread_in_%_of_r²SCAN's_distance": 1.8, "against_ZBL": "all stop the atoms closer together"}}, {"energy_eV": 100, "distance_Å": {"r²SCAN": 1.019, "LDA": 1.013, "PBE0": 1.02, "ωB97M-V": 1.021, "Hartree–Fock": 1.03, "MP2": 1.018, "CCSD(T)": 1.02, "ZBL": 1.136, "Kr–C": 1.112, "Molière": 1.185}, "formulas'_errors_in_%_of_r²SCAN's_distance": {"ZBL": 11.4, "Kr–C": 9.1, "Molière": 16.2}, "of_the_methods_but_Hartree–Fock": {"spread_in_%_of_r²SCAN's_distance": 0.7, "against_ZBL": "all stop the atoms closer together"}}, {"energy_eV": 300, "distance_Å": {"r²SCAN": 0.807, "LDA": 0.805, "PBE0": 0.807, "ωB97M-V": 0.807, "Hartree–Fock": 0.809, "MP2": 0.807, "CCSD(T)": 0.807, "ZBL": 0.87, "Kr–C": 0.857, "Molière": 0.929}, "formulas'_errors_in_%_of_r²SCAN's_distance": {"ZBL": 7.8, "Kr–C": 6.2, "Molière": 15.1}, "of_the_methods_but_Hartree–Fock": {"spread_in_%_of_r²SCAN's_distance": 0.3, "against_ZBL": "all stop the atoms closer together"}}, {"energy_eV": 1000, "distance_Å": {"r²SCAN": 0.603, "LDA": 0.602, "PBE0": 0.603, "ωB97M-V": 0.604, "Hartree–Fock": 0.604, "MP2": 0.604, "CCSD(T)": 0.604, "ZBL": 0.621, "Kr–C": 0.614, "Molière": 0.668}, "formulas'_errors_in_%_of_r²SCAN's_distance": {"ZBL": 2.8, "Kr–C": 1.7, "Molière": 10.7}, "of_the_methods_but_Hartree–Fock": {"spread_in_%_of_r²SCAN's_distance": 0.2, "against_ZBL": "all stop the atoms closer together"}}, {"energy_eV": 3000, "distance_Å": {"r²SCAN": 0.4294, "LDA": 0.4288, "PBE0": 0.4292, "ωB97M-V": 0.4294, "Hartree–Fock": 0.4296, "MP2": 0.4295, "CCSD(T)": 0.4295, "ZBL": 0.4337, "Kr–C": 0.4303, "Molière": 0.4568}, "formulas'_errors_in_%_of_r²SCAN's_distance": {"ZBL": 1.0, "Kr–C": 0.2, "Molière": 6.4}, "of_the_methods_but_Hartree–Fock": {"spread_in_%_of_r²SCAN's_distance": 0.2, "against_ZBL": "all stop the atoms closer together"}}]}, "momentum_transfer_cross_section": {"about": "The classical scattering integral of 1 − cos θ over the impact area, at that energy in the centre-of-mass frame, by our own quadrature. A calculated curve counts only where it's positive, so the pair's attraction is left out. The nuclear stopping is the energy that the moving atom loses to one at rest, integrated over the impact area, and so is that area times half its loss in a head-on collision. It's for the elements' mean masses, and leaves out electronic stopping.", "values": [{"energy_eV": 100, "area_Å²": {"r²SCAN": 3.74, "LDA": 3.69, "PBE0": 3.74, "ωB97M-V": 3.75, "MP2": 3.72, "CCSD(T)": 3.75, "ZBL": 4.74, "Kr–C": 4.52, "Molière": 5.05}, "formulas'_errors_in_%_of_r²SCAN's_area": {"ZBL": 26.7, "Kr–C": 20.7, "Molière": 35.0}, "nuclear_stopping": {"Ni on Ru": {"energy_in_the_laboratory_eV": 158, "eV_Å²": {"r²SCAN": 275.0, "ZBL": 348.0}}, "Ru on Ni": {"energy_in_the_laboratory_eV": 272, "eV_Å²": {"r²SCAN": 473.0, "ZBL": 600.0}}}}, {"energy_eV": 300, "area_Å²": {"r²SCAN": 2.41, "LDA": 2.4, "PBE0": 2.41, "ωB97M-V": 2.41, "MP2": 2.42, "CCSD(T)": 2.41, "ZBL": 2.85, "Kr–C": 2.77, "Molière": 3.21}, "formulas'_errors_in_%_of_r²SCAN's_area": {"ZBL": 18.2, "Kr–C": 14.6, "Molière": 32.9}, "nuclear_stopping": {"Ni on Ru": {"energy_in_the_laboratory_eV": 474, "eV_Å²": {"r²SCAN": 532.0, "ZBL": 629.0}}, "Ru on Ni": {"energy_in_the_laboratory_eV": 817, "eV_Å²": {"r²SCAN": 916.0, "ZBL": 1080.0}}}}, {"energy_eV": 1000, "area_Å²": {"r²SCAN": 1.38, "LDA": 1.37, "PBE0": 1.38, "ωB97M-V": 1.38, "MP2": 1.38, "CCSD(T)": 1.38, "ZBL": 1.51, "Kr–C": 1.48, "Molière": 1.75}, "formulas'_errors_in_%_of_r²SCAN's_area": {"ZBL": 9.6, "Kr–C": 7.1, "Molière": 27.1}, "nuclear_stopping": {"Ni on Ru": {"energy_in_the_laboratory_eV": 1581, "eV_Å²": {"r²SCAN": 1010.0, "ZBL": 1110.0}}, "Ru on Ni": {"energy_in_the_laboratory_eV": 2722, "eV_Å²": {"r²SCAN": 1740.0, "ZBL": 1910.0}}}}, {"energy_eV": 3000, "area_Å²": {"r²SCAN": 0.752, "LDA": 0.75, "PBE0": 0.752, "ωB97M-V": 0.752, "MP2": 0.753, "CCSD(T)": 0.753, "ZBL": 0.771, "Kr–C": 0.757, "Molière": 0.88}, "formulas'_errors_in_%_of_r²SCAN's_area": {"ZBL": 2.4, "Kr–C": 0.7, "Molière": 16.9}, "nuclear_stopping": {"Ni on Ru": {"energy_in_the_laboratory_eV": 4742, "eV_Å²": {"r²SCAN": 1660.0, "ZBL": 1700.0}}, "Ru on Ni": {"energy_in_the_laboratory_eV": 8166, "eV_Å²": {"r²SCAN": 2860.0, "ZBL": 2930.0}}}}]}, "electronic_states": {"about": "In r²SCAN. The screening is the energy as a share of the bare nuclei's repulsion. The spin is the excess of electrons with one spin over those with the other, or 2S. Where S² is well over S(S + 1), the determinant mixes several spin states, and its spin needn't be the true ground state's. Other methods' spins are given where their lowest configuration's differs. A dipole is positive if the second atom's end is. The next configuration's energy is over the lowest's, and is given only where one that was run lies within 1 eV. It has to differ in its numbers of σ, π, δ or φ electrons, or of doubly filled orbitals.", "values": [{"distance_Å": 0.3, "screening": 0.133, "electrons": "30 σ, 30 π, 12 δ", "spin": 2, "S²": 2.01, "highest_filled_level_eV": -4.47, "dipole_D": -1.09, "next_configuration_eV": 0.64, "starts_tried": 10}, {"distance_Å": 0.35, "screening": 0.105, "electrons": "29 σ, 31 π, 12 δ", "spin": 2, "S²": 2.01, "highest_filled_level_eV": -4.19, "dipole_D": 1.53, "next_configuration_eV": 0.53, "starts_tried": 11}, {"distance_Å": 0.4, "screening": 0.0828, "electrons": "29 σ, 31 π, 12 δ", "spin": 2, "S²": 2.01, "highest_filled_level_eV": -4.79, "dipole_D": 2.11, "next_configuration_eV": 0.32, "starts_tried": 17}, {"distance_Å": 0.45, "screening": 0.0664, "electrons": "29 σ, 31 π, 12 δ", "spin": 2, "S²": 2.01, "highest_filled_level_eV": -4.79, "dipole_D": 2.27, "next_configuration_eV": 0.24, "starts_tried": 17}, {"distance_Å": 0.5, "screening": 0.0542, "electrons": "29 σ, 31 π, 12 δ", "spin": 2, "S²": 2.01, "highest_filled_level_eV": -4.16, "dipole_D": 3.54, "next_configuration_eV": 0.63, "starts_tried": 18}, {"distance_Å": 0.6, "screening": 0.0346, "electrons": "30 σ, 30 π, 12 δ", "spin": 2, "S²": 2.03, "highest_filled_level_eV": -4.59, "dipole_D": 2.36, "starts_tried": 24}, {"distance_Å": 0.7, "screening": 0.0217, "electrons": "30 σ, 30 π, 12 δ", "spin": 2, "S²": 2.03, "highest_filled_level_eV": -4.51, "dipole_D": 2.38, "starts_tried": 19}, {"distance_Å": 0.8, "screening": 0.0141, "electrons": "30 σ, 30 π, 12 δ", "spin": 2, "S²": 2.07, "highest_filled_level_eV": -4.56, "dipole_D": 2.35, "starts_tried": 22}, {"distance_Å": 0.9, "screening": 0.00933, "electrons": "30 σ, 30 π, 12 δ", "spin": 2, "S²": 2.16, "highest_filled_level_eV": -4.62, "dipole_D": 2.11, "next_configuration_eV": 0.95, "starts_tried": 21}, {"distance_Å": 1.0, "screening": 0.00622, "electrons": "30 σ, 30 π, 12 δ", "spin": 2, "S²": 2.24, "highest_filled_level_eV": -4.58, "dipole_D": 1.98, "next_configuration_eV": 0.89, "starts_tried": 20}, {"distance_Å": 1.1, "screening": 0.0041, "electrons": "30 σ, 30 π, 12 δ", "spin": 2, "S²": 2.26, "highest_filled_level_eV": -4.47, "dipole_D": 1.93, "next_configuration_eV": 0.87, "starts_tried": 20}, {"distance_Å": 1.2, "screening": 0.00266, "electrons": "30 σ, 30 π, 12 δ", "spin": 2, "S²": 2.2, "highest_filled_level_eV": -4.32, "dipole_D": 1.88, "next_configuration_eV": 0.92, "starts_tried": 43}, {"distance_Å": 1.3, "screening": 0.00167, "electrons": "30 σ, 30 π, 12 δ", "spin": 2, "S²": 2.09, "highest_filled_level_eV": -4.23, "dipole_D": 1.85, "next_configuration_eV": 0.89, "starts_tried": 42}, {"distance_Å": 1.4, "screening": 0.00101, "electrons": "30 σ, 30 π, 12 δ", "spin": 2, "S²": 2.02, "highest_filled_level_eV": -4.18, "dipole_D": 1.78, "spin_in_other_methods": {"MP2": 0}, "next_configuration_eV": 0.76, "starts_tried": 43}, {"distance_Å": 1.5, "screening": 0.000572, "electrons": "30 σ, 30 π, 12 δ", "spin": 2, "S²": 2.01, "highest_filled_level_eV": -3.88, "dipole_D": 1.55, "spin_in_other_methods": {"Hartree–Fock": 4, "MP2": 0}, "next_configuration_eV": 0.18, "starts_tried": 42}, {"distance_Å": 1.6, "screening": 0.000253, "electrons": "31 σ, 30 π, 11 δ", "spin": 4, "S²": 6.02, "highest_filled_level_eV": -4.16, "dipole_D": 0.76, "spin_in_other_methods": {"LDA": 2, "MP2": 0}, "next_configuration_eV": 0.35, "starts_tried": 32}, {"distance_Å": 1.8, "screening": -0.000124, "electrons": "31 σ, 30 π, 11 δ", "spin": 4, "S²": 6.04, "highest_filled_level_eV": -3.9, "dipole_D": 0.63, "spin_in_other_methods": {"Hartree–Fock": 6, "MP2": 0}, "next_configuration_eV": 0.68, "starts_tried": 31}, {"distance_Å": 2.0, "screening": -0.000274, "electrons": "31 σ, 30 π, 11 δ", "spin": 4, "S²": 6.06, "highest_filled_level_eV": -3.85, "dipole_D": 0.52, "spin_in_other_methods": {"Hartree–Fock": 6, "MP2": 2}, "next_configuration_eV": 0.48, "starts_tried": 34}]}, "convergence_with_the_basis": [{"distance_Å": 0.45, "r²SCAN_eV": {"double_zeta": 2661.3, "triple_zeta": 2618.8, "quadruple_zeta": 2613.4}, "triple_over_quadruple_in_%": 0.2}, {"distance_Å": 0.8, "r²SCAN_eV": {"double_zeta": 316.3, "triple_zeta": 311.9, "quadruple_zeta": 311.2}, "triple_over_quadruple_in_%": 0.2}, {"distance_Å": 1.3, "r²SCAN_eV": {"double_zeta": 23.51, "triple_zeta": 22.83, "quadruple_zeta": 22.73}, "triple_over_quadruple_in_%": 0.4}, {"distance_Å": 1.6, "r²SCAN_eV": {"double_zeta": 2.947, "triple_zeta": 2.808, "quadruple_zeta": 2.818}, "triple_over_quadruple_in_%": -0.4}], "against_VASP": {"about": "How close VASP's PAW files can come. These are other runs than those above: r²SCAN without spin and with Fermi smearing of 0.3 eV, for the pair and its atoms, so that both codes treat spin and occupations alike. The values are free energies. VASP had its PBE-made files, a cubic box of 11 Å and the stated cutoff. Its error is against PySCF with all electrons, and includes those of its frozen cores, its overlapping spheres, its cutoff and its box, and that of PySCF's basis. The box's reached 3.5% in tests with Cs, at 3 eV. VASP's error is given as a percentage only where the all-electron repulsion is over 3 eV. A null is a run that didn't converge or finish, as VASP's may not where its spheres overlap far.", "values": [{"distance_Å": 1.0, "all_electrons_eV": 108.8, "VASP_eV": {"Ni and Ru at 400 eV": 13.54, "Ni_pv and Ru_pv at 400 eV": 103.0, "Ni_sv_GW and Ru_sv_GW at 900 eV": 139.0}, "error_in_%": {"Ni and Ru at 400 eV": -87.6, "Ni_pv and Ru_pv at 400 eV": -5.3, "Ni_sv_GW and Ru_sv_GW at 900 eV": 27.8}}, {"distance_Å": 1.1, "all_electrons_eV": 64.57, "VASP_eV": {"Ni and Ru at 400 eV": 5.96, "Ni_pv and Ru_pv at 400 eV": 57.41, "Ni_sv_GW and Ru_sv_GW at 900 eV": 76.06}, "error_in_%": {"Ni and Ru at 400 eV": -90.8, "Ni_pv and Ru_pv at 400 eV": -11.1, "Ni_sv_GW and Ru_sv_GW at 900 eV": 17.8}}, {"distance_Å": 1.2, "all_electrons_eV": 37.58, "VASP_eV": {"Ni and Ru at 400 eV": 3.657, "Ni_pv and Ru_pv at 400 eV": 33.27, "Ni_sv_GW and Ru_sv_GW at 900 eV": 41.96}, "error_in_%": {"Ni and Ru at 400 eV": -90.3, "Ni_pv and Ru_pv at 400 eV": -11.5, "Ni_sv_GW and Ru_sv_GW at 900 eV": 11.7}}, {"distance_Å": 1.3, "all_electrons_eV": 21.11, "VASP_eV": {"Ni and Ru at 400 eV": 3.051, "Ni_pv and Ru_pv at 400 eV": 19.93, "Ni_sv_GW and Ru_sv_GW at 900 eV": 22.79}, "error_in_%": {"Ni and Ru at 400 eV": -85.5, "Ni_pv and Ru_pv at 400 eV": -5.6, "Ni_sv_GW and Ru_sv_GW at 900 eV": 8.0}}, {"distance_Å": 1.4, "all_electrons_eV": 11.09, "VASP_eV": {"Ni and Ru at 400 eV": 2.475, "Ni_pv and Ru_pv at 400 eV": 11.78, "Ni_sv_GW and Ru_sv_GW at 900 eV": 11.74}, "error_in_%": {"Ni and Ru at 400 eV": -77.7, "Ni_pv and Ru_pv at 400 eV": 6.2, "Ni_sv_GW and Ru_sv_GW at 900 eV": 5.8}}, {"distance_Å": 1.5, "all_electrons_eV": 5.0, "VASP_eV": {"Ni and Ru at 400 eV": 1.454, "Ni_pv and Ru_pv at 400 eV": 6.246, "Ni_sv_GW and Ru_sv_GW at 900 eV": 5.276}, "error_in_%": {"Ni and Ru at 400 eV": -70.9, "Ni_pv and Ru_pv at 400 eV": 24.9, "Ni_sv_GW and Ru_sv_GW at 900 eV": 5.5}}, {"distance_Å": 1.6, "all_electrons_eV": 1.28, "VASP_eV": {"Ni and Ru at 400 eV": 0.097, "Ni_pv and Ru_pv at 400 eV": 2.311, "Ni_sv_GW and Ru_sv_GW at 900 eV": 1.427}}, {"distance_Å": 1.8, "all_electrons_eV": -2.302, "VASP_eV": {"Ni and Ru at 400 eV": -2.335, "Ni_pv and Ru_pv at 400 eV": -2.019, "Ni_sv_GW and Ru_sv_GW at 900 eV": -2.239}}, {"distance_Å": 2.0, "all_electrons_eV": -3.356, "VASP_eV": {"Ni and Ru at 400 eV": -3.338, "Ni_pv and Ru_pv at 400 eV": -3.306, "Ni_sv_GW and Ru_sv_GW at 900 eV": -3.323}}, {"distance_Å": 2.2, "all_electrons_eV": -3.369, "VASP_eV": {"Ni and Ru at 400 eV": -3.35, "Ni_pv and Ru_pv at 400 eV": -3.353, "Ni_sv_GW and Ru_sv_GW at 900 eV": -3.346}}]}, "notes_on_the_results": {"doubts": ["The free Ni atom was run several times, for different pairs, and ended in determinants within 0.001 eV of each other, which differ in how its open shell is filled. Their highest filled levels run from -5.02 to -4.99 eV, so that level is unsure by 0.6%.", "At 0.8, 0.9, 1, 1.2, 1.3, 2 Å a coupled-cluster amplitude is over 0.25, so one determinant describes the pair poorly, and MP2 and CCSD(T) are less sure there.", "At 1.3, 1.4, 1.5, 1.6, 1.8 Å MP2 is over 1.5 eV and over 10% from CCSD(T), so its second order isn't enough there."]}, "run_times": ["a free atom's levels in PySCF, in r²SCAN and then Hartree–Fock, to choose its frozen core, 2 runs (1 atoms): 14 to 31 s each on 16 vCPUs (AMD EPYC).", "all-electron runs of a free atom in PySCF: a search of its configurations in r²SCAN, and then LDA, PBE0, ωB97M-V, Hartree–Fock, MP2 and CCSD(T), 2 runs (1 atoms): 123 to 129 s each on 16 vCPUs (AMD EPYC).", "all-electron runs of the pair at each distance in PySCF: a search of its configurations in r²SCAN, and then LDA, PBE0, ωB97M-V, Hartree–Fock, MP2 and CCSD(T) (2 atoms): 10,258 s on 32 vCPUs (AMD EPYC).", "a search of the pair's configurations, in all-electron Hartree–Fock in PySCF (2 atoms): 3,277 s on 16 vCPUs (AMD EPYC).", "all-electron runs of a free atom in PySCF, from each high-spin filling of its s and d orbitals: r²SCAN, LDA, PBE0, ωB97M-V, Hartree–Fock, MP2 and CCSD(T), 2 runs (1 atoms): 142 to 512 s each on 16 vCPUs (AMD EPYC).", "all-electron r²SCAN single points without spin in PySCF, of the pair and its atoms (2 atoms): 120 s on 16 vCPUs (AMD EPYC)."]}